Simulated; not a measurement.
{"material": "amorphous B₆₁Si₃₉ oxide", "family": "silicate glasses and oxynitrides", "design": {"base": "Si", "second": "B", "second_percent": 61, "third": null, "third_percent": 0, "fourth": null, "fourth_percent": 0, "nitrogen": 0}, "nominal_atomic_percent": {"B": 22.63, "O": 62.89, "Si": 14.47}, "method": "One cell of this glass, which learned potentials quenched from the melt and DFT then relaxed. One cell's values scatter about the glass's. Springs kept the hot anions from pairing. So fast a quench leaves more disorder than a real glass has, and the composition may really crystallise or unmix. VASP then calculated the cells in r²SCAN+rVV10 at one k-point, without spin. A cell counts as relaxed if no force is over 0.15 eV/Å. A learned potential proposes how the ions follow a strain or a field, and directions in which it slides are pinned. That can leave one cell's modulus a fifth too high. The moduli are Voigt's averages, an upper bound. Neighbours are counted within 1.32 times the cation's usual distance to its three nearest anions, and their means are over the cations. The mean bond length averages each kind of bond's median. The formation energy is from the elements' crystals and molecules, whose runs had their own cutoff and k-meshes, with no correction. The electrons' responses are plain r²SCAN's. The spectrum is of independent electrons on a finer mesh, with the empty bands raised by HSE06's shift. Tauc's line is fitted where α is 30,000 to 200,000 per cm, and no gap is given where it ends well below the cells' lowest transitions. The index is at 633 nm, from ε∞ in a finite field, with that spectrum's dispersion.", "check_against_measurements": {"summary": "Against measurements on dense films and bulk glasses of oxides and oxynitrides, this method's mean error, and its root-mean-square error in a change, were: density 1% low and 5% (45 cases); Young's modulus 18% low and 21% (29 cases); index 1% high and 3% (34 cases); dielectric constant κ 3% low and 37% (76 cases); Tauc gap 13% low and 23% (31 cases, and 1 with no value). Over amorphous materials of all sorts, they were 1% high and 2% for 50 bond lengths, and 1% high and 13% for 53 coordination numbers. No formation energy or thermal conductivity was compared.", "properties": {"density": {"bar": "met", "least_change_taken_as_resolved": "12%"}, "Young's modulus": {"bar": "missed, with an error in a change of 21% (23% among films), against a bar of 11% and 64% for predicting no change", "least_change_taken_as_resolved": "26%"}, "refractive index": {"bar": "missed, with an error in a change of 4.1% among films, against a bar of 3.5% and 19% for predicting no change", "least_change_taken_as_resolved": "7%"}, "dielectric constant κ": {"bar": "missed, with an error in a change of 37% (45% among films), against a bar of 15% and 90% for predicting no change", "least_change_taken_as_resolved": "57%"}, "Tauc gap": {"bar": "missed, with an error in a change of 23%, against a bar of 9% and 39% for predicting no change", "least_change_taken_as_resolved": "26%"}, "mean bond length": {"bar": "missed, with an error in a change of 2.7% among films, against a bar of 2% and 22% for predicting no change", "least_change_taken_as_resolved": "4%"}, "mean coordination number": {"bar": "missed, with an error in a change of 13% (15% among films), against a bar of 10% and 69% for predicting no change", "least_change_taken_as_resolved": "17%"}}}, "atoms_in_the_cell": {"B": 22, "O": 61, "Si": 14}, "density_g_per_cm3": 1.836, "youngs_modulus_gpa": 36.186, "mean_coordination": 3.389, "mean_bond_length_angstrom": 1.482, "formation_energy_ev_per_atom": -2.72, "static_dielectric_constant": 3.237, "refractive_index": 1.423, "tauc_gap_ev": 8.156, "bulk_modulus_gpa": 21.462, "shear_modulus_gpa": 14.842, "electronic_dielectric_constant": 2.006, "hse06_gap_between_levels_at_gamma_ev": 7.508, "failures": [], "structure_from_the_learned_potential": {"cubic_cell_side_angstrom": 11.236, "positions_angstrom": {"B": [[8.966, 9.992, 4.139], [1.497, 11.14, 9.602], [5.056, 0.986, 7.275], [1.511, 2.986, 10.913], [10.406, 3.193, 10.094], [6.583, 2.108, 2.906], [11.234, 5.859, 2.776], [10.412, 6.106, 5.174], [9.675, 1.186, 2.31], [5.197, 3.581, 1.484], [2.691, 0.086, 7.394], [1.044, 3.801, 2.033], [10.323, 0.697, 10.317], [0.882, 7.904, 5.455], [0.858, 8.244, 3.044], [3.955, 2.62, 10.82], [4.546, 7.502, 0.575], [3.083, 3.307, 5.869], [8.112, 10.885, 10.784], [2.61, 4.397, 3.694], [8.206, 10.565, 1.824], [8.746, 2.77, 3.896]], "O": [[0.238, 4.883, 1.836], [9.566, 4.173, 9.666], [7.337, 5.109, 5.19], [0.507, 3.43, 10.11], [6.825, 7.62, 5.661], [2.835, 6.089, 7.506], [5.703, 2.386, 1.9], [5.206, 6.33, 4.153], [7.807, 10.068, 0.634], [4.142, 8.357, 7.068], [10.798, 0.487, 1.945], [5.758, 9.913, 4.691], [10.263, 10.406, 4.187], [4.722, 9.639, 9.276], [2.496, 8.219, 9.071], [2.678, 2.565, 10.332], [1.397, 2.949, 1.042], [7.555, 2.983, 3.261], [2.534, 2.114, 5.559], [9.79, 2.222, 3.181], [3.721, 8.494, 0.161], [8.026, 4.028, 7.543], [4.266, 3.606, 0.491], [7.205, 2.918, 9.823], [10.624, 5.502, 3.95], [5.338, 6.724, 11.02], [6.066, 1.426, 8.056], [2.408, 10.502, 10.396], [3.86, 0.627, 7.842], [1.48, 8.239, 4.277], [6.426, 0.934, 3.596], [4.89, 1.739, 10.384], [0.353, 7.132, 2.452], [8.966, 3.098, 5.194], [9.854, 1.98, 10.444], [6.064, 7.46, 8.637], [5.293, 0.985, 5.938], [7.303, 5.483, 9.692], [4.754, 5.103, 9.046], [8.322, 9.785, 2.934], [2.521, 10.884, 6.108], [3.178, 4.302, 4.934], [3.835, 0.397, 3.905], [1.634, 11.185, 8.243], [1.5, 8.143, 6.631], [0.412, 0.471, 10.174], [7.116, 0.315, 10.175], [9.427, 10.907, 10.385], [1.271, 0.426, 3.909], [0.737, 9.44, 2.403], [9.735, 5.439, 6.14], [3.079, 5.367, 2.854], [6.444, 9.65, 7.213], [5.289, 5.613, 6.628], [10.869, 7.348, 5.472], [3.587, 3.592, 7.116], [5.523, 4.74, 2.12], [1.608, 3.587, 3.286], [8.469, 0.706, 1.884], [8.33, 9.747, 5.315], [4.549, 7.28, 1.908]], "Si": [[6.841, 9.225, 5.682], [3.333, 9.237, 10.033], [6.309, 1.597, 9.639], [2.537, 0.657, 4.844], [2.726, 7.705, 7.55], [8.027, 4.137, 9.166], [6.158, 6.177, 5.412], [4.61, 5.919, 2.743], [5.369, 8.79, 8.059], [4.1, 5.08, 7.557], [0.201, 10.793, 3.109], [8.5, 4.394, 6.048], [5.321, 0.222, 4.519], [5.859, 6.18, 9.603]]}}, "structure_relaxed_by_dft": {"cubic_cell_side_angstrom": 11.327, "positions_angstrom": {"B": [[9.032, 10.073, 4.187], [1.522, 11.219, 9.698], [5.09, 0.97, 7.34], [1.532, 3.011, 11.012], [10.501, 3.188, 10.166], [6.621, 2.116, 2.93], [0.015, 5.934, 2.792], [10.5, 6.173, 5.189], [9.757, 1.225, 2.371], [5.224, 3.582, 1.499], [2.704, 0.102, 7.475], [1.053, 3.856, 2.048], [10.422, 0.676, 10.437], [0.946, 7.953, 5.491], [0.867, 8.332, 3.082], [3.994, 2.634, 10.897], [4.587, 7.511, 0.528], [3.096, 3.337, 5.927], [8.165, 11.011, 10.911], [2.583, 4.437, 3.753], [8.262, 10.689, 1.876], [8.798, 2.824, 3.926]], "O": [[0.263, 4.953, 1.854], [9.646, 4.149, 9.708], [7.351, 5.166, 5.222], [0.515, 3.431, 10.206], [6.842, 7.682, 5.669], [2.887, 6.142, 7.614], [5.769, 2.393, 1.893], [5.234, 6.395, 4.144], [7.836, 10.217, 0.684], [4.205, 8.404, 7.12], [10.886, 0.524, 2.024], [5.82, 10.001, 4.738], [10.327, 10.507, 4.239], [4.785, 9.717, 9.314], [2.551, 8.324, 9.112], [2.701, 2.571, 10.438], [1.419, 3.009, 1.054], [7.598, 2.985, 3.295], [2.605, 2.124, 5.59], [9.858, 2.283, 3.222], [3.81, 8.54, 0.1], [8.099, 4.101, 7.577], [4.311, 3.614, 0.486], [7.261, 2.941, 9.83], [10.7, 5.579, 3.955], [5.392, 6.727, 11.077], [6.117, 1.375, 8.121], [2.469, 10.582, 10.465], [3.884, 0.639, 7.906], [1.512, 8.323, 4.306], [6.432, 0.958, 3.639], [4.941, 1.781, 10.431], [0.386, 7.21, 2.488], [9.004, 3.176, 5.221], [9.97, 1.973, 10.536], [6.112, 7.503, 8.699], [5.329, 0.958, 5.999], [7.388, 5.513, 9.745], [4.854, 5.123, 9.07], [8.382, 9.899, 2.98], [2.522, 10.989, 6.188], [3.111, 4.361, 5.013], [3.857, 0.362, 3.973], [1.655, 11.304, 8.338], [1.582, 8.185, 6.66], [0.415, 0.403, 10.288], [7.183, 0.351, 10.275], [9.49, 11.011, 10.541], [1.277, 0.417, 3.991], [0.703, 9.541, 2.468], [9.76, 5.536, 6.131], [3.073, 5.404, 2.918], [6.51, 9.693, 7.259], [5.288, 5.679, 6.628], [11.033, 7.376, 5.529], [3.627, 3.632, 7.165], [5.501, 4.729, 2.181], [1.594, 3.626, 3.312], [8.551, 0.732, 1.952], [8.393, 9.786, 5.356], [4.528, 7.257, 1.856]], "Si": [[6.894, 9.286, 5.722], [3.4, 9.32, 10.088], [6.366, 1.608, 9.696], [2.56, 0.652, 4.908], [2.785, 7.761, 7.61], [8.104, 4.162, 9.203], [6.17, 6.239, 5.419], [4.602, 5.943, 2.759], [5.432, 8.842, 8.112], [4.146, 5.122, 7.604], [0.191, 10.902, 3.179], [8.537, 4.475, 6.071], [5.356, 0.214, 4.57], [5.937, 6.21, 9.656]]}}, "run_times": ["melt and quench on the learned potential PET-MAD-S 1.6 (with VASP's single points, to correct its pressure), 6 runs (97 atoms): 5,304 to 7,384 s each on 4 vCPUs (AMD EPYC, Intel Xeon).", "r²SCAN+rVV10 relaxation in VASP, 6 runs (97 atoms): 301 to 951 s each on 16 vCPUs (AMD EPYC, Intel Xeon).", "r²SCAN response to a field in VASP, 4 runs (97 atoms): 730 to 1,485 s each on 16 vCPUs (AMD EPYC, Intel Xeon).", "r²SCAN+rVV10 force constants in VASP, 4 runs (97 atoms): 496 to 695 s each on 16 vCPUs (AMD EPYC).", "r²SCAN+rVV10 elastic constants in VASP, 5 runs (97 atoms): 754 to 1,150 s each on 16 vCPUs (AMD EPYC, Intel Xeon).", "HSE06 levels in VASP, 4 runs (97 atoms): 75 to 138 s each on 16 vCPUs (AMD EPYC, Intel Xeon).", "r²SCAN optical spectrum in VASP, 4 runs (97 atoms): 345 to 679 s each on 16 vCPUs (AMD EPYC, Intel Xeon).", "r²SCAN response to a field in VASP (again, by damped steps, as the Born charges had missed their sum rule), 3 runs (97 atoms): 913 to 1,903 s each on 16 vCPUs (AMD EPYC, Intel Xeon).", "r²SCAN+rVV10 elastic constants in VASP, with no result: 656 s on 16 vCPUs (AMD EPYC)."]}